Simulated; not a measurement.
{"formula": "Cu2CdSiTe2Se2", "space_group": "Fmm2", "property": "Raman spectrum", "method": {"name": "harmonic modes at Γ, from force constants by displacements in r²SCAN+rVV10, and Born charges and Raman tensors by perturbation theory in r²SCAN, with Placzek's formula for a powder's areas at 532 nm and 300 K, off resonance", "program": "The DFT code, with our own scripts for the modes, their symmetries and their areas", "known_error": "In our tests on 40 insulators, half of 110 measured Raman lines were met within 1.4%, and nine in ten within 7%."}, "notes": ["Strongest means of largest area. Widths aren't calculated, and a narrow line may stand taller.", "Only a few kinds of bond are examined in naming a mode's motion, so it may also stretch others.", "Copper's filled 3d levels lie too high in r²SCAN, which often makes the gap far too narrow, so the electrons' response may be several times too large.", "Stability away from Γ wasn't calculated.", "The values leave out spin–orbit coupling.", "The remaining notes are on the crystal's structure and ground state.", "r²SCAN+rVV10 puts Cu's and Ag's filled d levels too high, so such a compound's gap is typically 0.6 to 1.1 eV too narrow, and can close."], "caution": "Some of these results are doubtful; see the notes after them.", "structure": {"cell": {"a": 8.347, "b": 8.419, "c": 11.27}, "sites": [["Cu", "8b", 0.25, 0.25, 0], ["Cd", "4a", 0, 0, 0.2271], ["Si", "4a", 0, 0, 0.7296], ["Te", "8c", 0, 0.2308, 0.8715], ["Se", "8d", 0.2215, 0, 0.6047]], "relaxed_in": "r²SCAN+rVV10", "starting_structure": "a calculated one from the Open Quantum Materials Database"}, "values": {"lines_allowed_by_symmetry": 21, "strongest_line_cm-1": null, "strongest_line_percent_of_area": null, "strongest_line_efficiency_1e-9_per_cm_per_sr": null, "total_efficiency_1e-9_per_cm_per_sr": null, "lines": [{"frequency_cm-1": 41, "symmetry": "B1", "area_percent_of_strongest": null, "kinetic_energy_and_motion": "Cd 42%, Te 20%, Se 19%"}, {"frequency_cm-1": 41, "symmetry": "B2", "area_percent_of_strongest": null, "kinetic_energy_and_motion": "Cu 29%, Cd 28%, Te 26%"}, {"frequency_cm-1": 64, "symmetry": "A2", "area_percent_of_strongest": null, "kinetic_energy_and_motion": "Cu 67%, Te 26%"}, {"frequency_cm-1": 70, "symmetry": "A1", "area_percent_of_strongest": null, "kinetic_energy_and_motion": "Cd 55%, Te 26%"}, {"frequency_cm-1": 87, "symmetry": "B2", "area_percent_of_strongest": null, "kinetic_energy_and_motion": "Te 55%, Cu 36%"}, {"frequency_cm-1": 92, "symmetry": "B1", "area_percent_of_strongest": null, "kinetic_energy_and_motion": "Cu 49%, Se 39%"}, {"frequency_cm-1": 141, "symmetry": "B1", "area_percent_of_strongest": null, "kinetic_energy_and_motion": "Se 35%, Cd 33%, Cu 29%"}, {"frequency_cm-1": 141, "symmetry": "A1", "area_percent_of_strongest": null, "kinetic_energy_and_motion": "Cu 72%, Te 17%"}, {"frequency_cm-1": 143, "symmetry": "B2", "area_percent_of_strongest": null, "kinetic_energy_and_motion": "Cd 44%, Cu 30%, Te 24%"}, {"frequency_cm-1": 152, "symmetry": "A1", "area_percent_of_strongest": null, "kinetic_energy_and_motion": "Te 68%, Se 20%"}, {"frequency_cm-1": 154, "symmetry": "A2", "area_percent_of_strongest": null, "kinetic_energy_and_motion": "Te 57%, Se 35%"}, {"frequency_cm-1": 169, "symmetry": "B2", "area_percent_of_strongest": null, "kinetic_energy_and_motion": "Cu 46%, Te 42%"}, {"frequency_cm-1": 174, "symmetry": "B1", "area_percent_of_strongest": null, "kinetic_energy_and_motion": "Se 62%, Cu 30%; stretches Cu–Se"}, {"frequency_cm-1": 175, "symmetry": "A1", "area_percent_of_strongest": null, "kinetic_energy_and_motion": "Se 51%, Te 36%"}, {"frequency_cm-1": 180, "symmetry": "B1", "area_percent_of_strongest": null, "kinetic_energy_and_motion": "Cu 56%, Te 40%"}, {"frequency_cm-1": 188, "symmetry": "A2", "area_percent_of_strongest": null, "kinetic_energy_and_motion": "Se 58%, Cu 25%, Te 17%; stretches Cu–Se"}, {"frequency_cm-1": 189, "symmetry": "B2", "area_percent_of_strongest": null, "kinetic_energy_and_motion": "Se 54%, Cu 41%; stretches Cu–Se"}, {"frequency_cm-1": 189, "symmetry": "A1", "area_percent_of_strongest": null, "kinetic_energy_and_motion": "Se 79%"}, {"frequency_cm-1": 346, "symmetry": "B2", "area_percent_of_strongest": null, "kinetic_energy_and_motion": "Si 89%"}, {"frequency_cm-1": 355, "symmetry": "B1", "area_percent_of_strongest": null, "kinetic_energy_and_motion": "Si 82%, Se 18%; stretches Si–Se"}, {"frequency_cm-1": 382, "symmetry": "A1", "area_percent_of_strongest": null, "kinetic_energy_and_motion": "Si 87%; stretches Si–Se"}], "optical_modes_by_where_symmetry_allows_them": {"Raman": "3A2", "Raman and infrared": "6A1 + 6B1 + 6B2"}, "mean_electronic_permittivity": 9.74}, "ground_state": {"method": "r²SCAN+rVV10", "program": "dft", "energy_above_hull_meV_per_atom": 32, "magnetic_order": "none"}, "notes_on_the_results": {"notes": ["In r²SCAN+rVV10 the least direct gap is only 0.58 eV, under our limit of 0.7 eV, below which a response of third order depends strongly on the gap, and may not be converged. So the lines' areas are unsettled, and nothing that rests on them counts as a value.", "Its lines under 50 cm⁻¹ aren't counted among the strongest, in the shares or in the efficiencies. They lie close to the laser's own line, and their areas go nearly as the inverse square of an unsure frequency. As calculated, and in percent of the strongest line above 50 cm⁻¹, those areas are 2 at 41 and 5 at 41 cm⁻¹.", "By the unsettled areas, the line of largest area above 50 cm⁻¹, at 189 cm⁻¹ and of symmetry A1, has an efficiency of 11665 × 10⁻⁹ per cm and steradian, and 36% of the area of all the transverse lines above 50 cm⁻¹. Together, they have 32755 × 10⁻⁹ per cm and steradian.", "A spectrum might not resolve the strongest and the lines at 188.1 and 188.6 cm⁻¹. As one line, they would have an efficiency of 18013 × 10⁻⁹ per cm and steradian, but only vibrations that symmetry makes equal count as one line here.", "In the vibration at 189 cm⁻¹, with the largest move of an atom taken as 0.1 Å, the first-order changes of length include +0.07 Å for Si–Se (2.32 Å long), −0.02 Å for Cu–Se (2.42 Å long), +0.05 Å for Si–Te (2.52 Å long), −0.09 Å for Cd–Se (2.70 Å long) and +0.03 Å for Cd–Te (2.79 Å long).", "With a least direct gap of only 0.58 eV in r²SCAN+rVV10, the Raman strengths are rough, and in our test a gap of 1.2 eV gave ZnO the wrong strongest line. They grow fast as a gap narrows, so any error in the gap shows in them, and a laser of 2.33 eV that is near the real gap, or above it, gives other strengths, by resonance.", "Polar modes are given at their transverse frequencies, with only the Raman area that is scattered within about 15 cm⁻¹ of those. Their longitudinal and oblique waves scatter at other frequencies, up to 392 cm⁻¹, and are left out of the lines, the total and the shares."]}, "run_times": {"this_property": ["r²SCAN+rVV10 finite-difference Γ-point phonons with their ground state (8 atoms, 200 k-points): 2.5 min on 16 vCPUs (AMD EPYC).", "r²SCAN DFPT permittivity and Born charges with their ground state (8 atoms, 200 k-points, further k-points of its own for the field's response): 70 s on 16 vCPUs (AMD EPYC).", "r²SCAN DFPT Raman tensors and χ⁽²⁾ with their ground state (8 atoms, 4×4×4 k-mesh, 7×7×7 k-mesh for the density and further k-points of its own for the field's response): 24 min on 16 vCPUs (AMD EPYC).", "Together these used 7.4 vCPU-hours."]}}